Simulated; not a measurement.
{"formula": "Ag5Sc2F12", "space_group": "C2/m", "property": "effective masses", "method": {"name": "r²SCAN without spin–orbit coupling or phonons, as the bare bands' conductivity masses, averaged over each edge's carriers at 300 K", "program": "The DFT code and BoltzTraP2 26.3.1"}, "notes": ["A carrier's mass is the harmonic mean over directions.", "The distance to the next band is the least at one k-point, among the states within 0.1 eV of the edge.", "The moments are held in their order, which a real crystal may have lost at 300 K. Another order, even of nearly the same energy, can halve or double a heavy mass.", "Values are capped at 50 mₑ. A heavier mass is only rough, and the interpolation's noise can make it far too light.", "The remaining notes are on the crystal's structure and ground state.", "r²SCAN can choose the wrong magnetic order, or give one to a crystal that really has none."], "caution": "Some of these results are doubtful; see the notes after them.", "structure": {"cell": {"a": 12.115, "b": 7.464, "c": 6.609, "beta": 119.98}, "sites": [["Ag", "2a", 0, 0, 0], ["Ag", "4i", 0.2674, 0, 0.5384], ["Ag", "4i", 0.3006, 0, 0.983], ["Sc", "4h", 0, 0.2507, 0.5], ["F", "4i", 0.1001, 0, 0.6685], ["F", "4i", 0.4933, 0, 0.6769], ["F", "8j", 0.0664, 0.188, 0.2689], ["F", "8j", 0.1881, 0.3076, 0.716]], "relaxed_in": "r²SCAN", "starting_structure": "a calculated one from the Alexandria database"}, "values": {"electron_mass_mₑ": "over 50", "electron_masses_by_direction_mₑ": {"along b": 26, "at 3° from the normal to the ab plane": "over 50", "at 3° from a": "over 50"}, "electron_density_of_states_mass_mₑ": 17, "effective_density_of_conduction_states_at_300_K_per_cm3": 1.8e+21, "distance_to_the_next_conduction_band_of_its_spin_eV": 1.86, "hole_mass_mₑ": 7.5, "hole_masses_by_direction_mₑ": {"at 2° from the normal to the bc plane": 2.9, "across that direction": 38}, "hole_density_of_states_mass_mₑ": 12, "effective_density_of_valence_states_at_300_K_per_cm3": 9.9e+20, "distance_to_the_next_valence_band_of_its_spin_eV": 0.0}, "ground_state": {"method": "r²SCAN", "program": "dft", "energy_above_hull_meV_per_atom": 58, "magnetic_order": "antiferromagnetic"}, "notes_on_the_results": {"notes": ["Electrons: 25.6 mₑ along b, 210 at 3° from the normal to the ab plane and 1000 at 3° from a, with a harmonic mean of 67. Their density-of-states mass, with all bands and valleys, is 17.1 mₑ. At the edge's own wavevector, the next band of its spin lies 3.15 eV higher. Among the states within 0.1 eV of the edge, that vertical distance falls to about 1.86 eV.", "The gap of these bands, 0.24 eV, is well under HSE06's, 1.68, so their edges may be other states than the real ones, or have other shapes.", "The magnetic cell is twice as large as the crystal's primitive cell. That folds the bands, so the next band can be the same one, brought from another wavevector.", "The remaining notes are on the crystal's structure and ground state.", "Without a U, the gap in r²SCAN of a compound with moments on an open d shell can be several times too narrow."], "on_the_method": {"known_error": "We have no test on magnets or on bands as narrow as its electrons' and holes', whose masses depend strongly on the functional, and whose real carriers often hop as small polarons."}}, "run_times": {"this_property": ["r²SCAN single point with band energies, 10 runs (38 atoms, 81 k-points, spin-polarised): from 31 s (bands at 1 k-point) to 2.6 min (bands at 160 k-points) on 16 vCPUs (AMD EPYC), summing to 16 min.", "BoltzTraP2, band interpolation and Boltzmann transport (38 atoms, 22 bands, 523 irreducible k-points): 8 s on 4 vCPUs (AMD EPYC).", "Together these used 4.4 vCPU-hours."]}}